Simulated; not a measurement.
{"formula": "YRh4Zn8", "space_group": "I4/mmm", "property": "relaxed structure and formation energy", "method": {"name": "r²SCAN", "program": "dft", "known_error": "On alloys and other crystals with few anions or none in our tests, it missed measured formation enthalpies by 0.05 eV per atom and volumes by 1.5% on average. Its competing phases and elements may have used any of our builds. Put on one zero, their energies agreed within 0.13 meV per atom in nine of ten, but about one magnetic run in fifty ended in another state."}, "notes": ["A learned potential took the relaxation's first steps, and DFT finished it. No distortion of lower symmetry was looked for, except any that an order of spins or orbitals brings, so the crystal may be unstable against one.", "The hull is built from a list of measured and predicted phases of these elements, in the same method. Most of those were relaxed by a learned potential and then loosely by DFT, which in a few left the potential's cell as it was.", "In our tests the cohesive energies of 22 transition metals missed by 0.4 eV per atom on average, and a compound carries its elements' errors in proportion.", "The states at the Fermi level are averaged over about 0.1 eV.", "A label such as Zn1 counts that element's sites, in the structure's order.", "The formation energy is relative to hcp Y (ferromagnetic in r²SCAN, unlike the real metal; the moments lower that metal by about 40 meV per Y atom), fcc Rh and hcp Zn.", "Our list of phases has no other structure of this formula, so none was compared."], "structure": {"cell": {"a": 8.44, "c": 5.586}, "sites": [["Y", "2a", 0, 0, 0], ["Rh", "8f", 0.25, 0.25, 0.25], ["Zn", "8i", 0.3395, 0, 0], ["Zn", "8j", 0.2752, 0.5, 0]], "relaxed_in": "r²SCAN", "before_relaxation": {"source": "a guess, made by putting other elements into a known structure and scaling its cell", "space_group": "I4/mmm", "cell": {"a": 8.567, "c": 5.592}, "sites": [["Y", "2a", 0, 0, 0], ["Rh", "8f", 0.25, 0.25, 0.25], ["Zn", "8i", 0.3357, 0, 0], ["Zn", "8j", 0.2746, 0.5, 0]]}}, "values": {"formation_energy_eV_per_atom": -0.464, "energy_above_hull_meV_per_atom": 31, "cohesive_energy_eV_per_atom": 3.36, "band_gap_eV": 0.0, "states_at_fermi_level_per_eV_per_atom": 0.32, "unenhanced_sommerfeld_coefficient_mJ_per_K2_per_mol_of_atoms": 0.75, "density_g_per_cm3": 8.54, "volume_Å3_per_atom": 15.31, "magnetic_order": "none", "dimensions_of_bonding": 3, "is_polar": false, "nearest_neighbours_Å": {"Rh–Zn": 2.54, "Y–Zn": 2.87}, "neighbours": {"Y": "12 Zn (4 at 2.87 and 8 at 3.38 Å) and 8 Rh at 3.29 Å", "Rh": "8 Zn (4 at 2.54 and 4 at 2.64 Å), 2 Rh at 2.79 Å and 2 Y at 3.29 Å [icosahedron]", "Zn1": "4 Rh at 2.64 Å, 5 Zn (2 at 2.69, 1 at 2.71 and 2 at 2.96 Å) and 1 Y at 2.87 Å", "Zn2": "4 Rh at 2.54 Å, 6 Zn (2 at 2.68, 2 at 2.69 and 2 at 2.96 Å) and 2 Y at 3.38 Å"}, "lowest_mixture_of_other_formulas": [{"formula": "Rh2Zn5", "space_group": "Pbam", "share_of_atoms": 0.538, "formation_energy_eV_per_atom": -0.411, "structure_is_by_analogy": true}, {"formula": "YRh2Zn3", "space_group": "P6/mmm", "share_of_atoms": 0.462, "formation_energy_eV_per_atom": -0.592, "structure_is_from": "OQMD"}], "energy_above_that_mixture_meV_per_atom": 31}, "notes_on_the_results": {"notes": ["No lower state came from starting with parallel spins."]}, "run_times": {"relaxation_and_ground_state": ["The learned potential PET-MAD, first guess at the structure, which DFT may not use (13 atoms): 15 s on 4 vCPUs (AMD EPYC).", "r²SCAN single point, 5 runs (13 atoms): from 15 s (180 k-points, light settings) to 31 s (500 k-points) on 4 vCPUs (Intel Xeon), summing to 2.0 min.", "r²SCAN relaxation (13 atoms, 256 k-points, 4 steps): 6 s on 16 vCPUs (AMD EPYC).", "r²SCAN single point with band energies (13 atoms, 256 k-points, bands at 139 k-points): 23 s on 16 vCPUs (Intel Xeon).", "Together these used 17 vCPU-minutes."]}}